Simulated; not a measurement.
{"formula": "Pd2Pt5Ag", "space_group": "Pbam", "property": "plasma frequency and Fermi velocity", "method": {"name": "r²SCAN", "program": "The DFT code and BoltzTraP2 26.3.1", "known_error": "In our tests on 28 metals, its plasma frequencies missed the measured ones by 13% in the median and were mostly too high, most of all in the magnets Fe and FeSn, at 1.7 and 2.6 times the measured."}, "notes": ["The sums over the Fermi surface are at 300 K, without spin–orbit coupling. The plasma frequency is Drude's, unscreened. All electrons are taken to have one mean free path λ, which isn't calculated. Correlations that make electrons heavier are left out."], "caution": "Some of these results are doubtful; see the notes after them.", "values": {"plasma_frequency_eV": 4.26, "rms_fermi_velocity_1e5_m_per_s": 2.69, "resistivity_times_mean_free_path_1e-16_ohm_m2": 8.9, "lowest_plasma_frequency_eV": 4.05, "highest_plasma_frequency_eV": 4.52, "resistivity_times_mean_free_path_along_best_axis_1e-16_ohm_m2": 7.77, "resistivity_times_mean_free_path_along_worst_axis_1e-16_ohm_m2": 9.73}, "structure": {"cell": {"a": 5.584, "b": 11.26, "c": 3.912}, "sites": [["Pd", "4g", 0.2436, 0.3774, 0], ["Pt", "2b", 0, 0, 0.5], ["Pt", "4g", 0.236, 0.1302, 0], ["Pt", "4h", 0.013, 0.7488, 0.5], ["Ag", "2d", 0, 0.5, 0.5]], "relaxed_in": "r²SCAN", "starting_structure": "a calculated one from the Alexandria database"}, "ground_state": {"method": "r²SCAN", "program": "dft", "energy_above_hull_meV_per_atom": 33, "magnetic_order": "none"}, "notes_on_the_results": {"notes": ["The plasma frequency is 4.52 eV along a, 4.22 along b and 4.05 along c, with a root mean square of 4.26. On their own k-mesh, these sums have 1.48 states per eV and atom at the Fermi level.", "The resistivity times λ is 7.77 × 10⁻¹⁶ Ω m² along a, 9.45 along b and 9.73 along c, with a harmonic mean of 8.90.", "A check of the slopes at some points suggests that the interpolation makes the plasma frequency about 3% too low."]}, "run_times": {"this_property": ["r²SCAN single point with band energies, 55 runs (16 atoms, 180 k-points): from 18 s (bands at 522 k-points) to 78 s (bands at 546 k-points) on 16 vCPUs, summing to 46 min.", "BoltzTraP2, band interpolation and Boltzmann transport, 5 runs (16 atoms): from 9 s (21 bands, 64 irreducible k-points) to 47 s (19 bands, 2,608 irreducible k-points) on 4 vCPUs (Intel Xeon), summing to 99 s.", "BoltzTraP2, band interpolation and Boltzmann transport, 2 runs (16 atoms): 3.5 min (19 bands, 6,936 irreducible k-points) and 12 min (20 bands, 14,190 irreducible k-points) on 32 vCPUs (AMD EPYC).", "Together these used 21 vCPU-hours."]}}